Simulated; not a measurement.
{"formula": "Gd2Zr2O7", "space_group": "Fd-3m", "property": "lattice thermal conductivity", "of": {"temperature_K": 600}, "method": {"name": "the phonons' Boltzmann equation with three-phonon, four-phonon and isotope scattering but none by spins, and wave-like tunnelling between branches, on forces from r²SCAN", "program": "The DFT code, phono3py 4.13 and FourPhonon 1.3, with our own scripts for the force constants", "known_error": "In our tests near 300 K, some in PBEsol, crystals that were too anharmonic for this method or had imaginary modes came out at 0.3 to 4 times the measured value."}, "notes": ["The crystal is taken as perfectly ordered, and any mixing of its elements on one kind of site, as in a solid solution, would usually lower the conductivity, and greatly if their masses differ widely.", "Wavevectors q are in the reciprocal axes of the conventional cell.", "The remaining notes are on the crystal's structure and ground state.", "The gap in r²SCAN is typically 20 to 30% too narrow, by our tests.", "r²SCAN can choose the wrong magnetic order, or give one to a crystal that really has none."], "caution": "Some of these results are doubtful; see the notes after them.", "structure": {"origin_choice": 2, "cell": {"a": 10.572}, "sites": [["Gd", "16c", 0, 0, 0], ["Zr", "16d", 0.5, 0.5, 0.5], ["O", "8a", 0.125, 0.125, 0.125], ["O", "48f", 0.4122, 0.125, 0.125]], "relaxed_in": "r²SCAN", "starting_structure": "a calculated one from the Materials Project"}, "values": {"conductivity_W_per_m_K": null}, "ground_state": {"method": "r²SCAN", "program": "dft", "energy_above_hull_meV_per_atom": 19, "magnetic_order": "antiferromagnetic"}, "notes_on_the_results": {"notes": ["The conductivity isn't settled, since at 600 K the calculated widths of its phonons are on average 26.4% of their frequencies, counting none as over 100%, and we trust this perturbation theory only up to 8%. Without four-phonon scattering, whose calculated rates are unsure once they are so high, the mean width would be 17.4%. The fitted force constants give no imaginary phonon.", "The solution itself came to 1.12 W/(m K), as a mean over directions. That and the figures below may be far off, and count as no values. In our tests, crystals that were too anharmonic mostly came out at 0.4 to 0.9 times their measured conductivities, but CuI at 4 times. The force constants were fitted to the forces in 32 randomly displaced supercells, with Born charges found by perturbation theory with PBEsol, on the crystal as relaxed in that.", "The forces are those of the antiferromagnetic state that was calculated, at 0 K. Its spins then have less symmetry than the crystal, so the fit averages the force constants over their domains, and misses the harmonic forces by 1.3%. Heat that the spins carry is left out, and so is their scattering of phonons. That scattering would lower the lattice's part, above all where the spins are disordered. In our test at 300 K, MnF₂, MnO and MnTe, and NiO and Fe₂O₃ with a U, came out at 0.7 to 1.4 times their measured conductivities, but Cr₂O₃ at 3.4 times.", "The heat capacity is 2.90 MJ/(m³ K). In displacements as large as classical thermal motion's, the cubic forces are 20% of the harmonic ones. The strongest bonds set that figure, which says little of a loosely held atom. Over all the modes, most of which carry little heat, the phonons' widths are on average 26.4% of their frequencies, and would be 17.4% without four-phonon scattering. Four-phonon collisions make 29% of the scattering of those that carry the heat.", "Half of the heat is carried by phonons below 75 cm⁻¹, and nine tenths below 395, in a spectrum that reaches 778. Half is carried by free paths of over 0.86 nm, in modes that hold 0.56% of the heat capacity. Half is carried by phonons that are faster than 3.0 km/s, and half by those that live longer than 0.36 ps. These medians follow whichever modes still carry the heat, so more scattering can raise them.", "By frequency, in steps of 100 cm⁻¹ from zero, the shares of the heat are 56, 15, 12, 7, 3 and 2%, with 5% above 600. By branch, counted from the lowest at each wavevector, the first 6 carry 13, 13, 1, 1, 1 and 23%, and the other 60 together 48%.", "These are the 8 modes with the largest shares of the heat on this mesh of 343 wavevectors, each with its number of equivalent wavevectors, its frequency, speed and lifetime, and their joint share: branch 6 at q = (1/7, 1/7, 1/7), ×8, 50 cm⁻¹, 6.0 km/s, 1.7 ps, 12.5%; branch 2 at q = (1/7, 1/7, 1/7), ×8, 28 cm⁻¹, 3.2 km/s, 4.7 ps, 9.7%; branch 1 at q = (1/7, 1/7, 1/7), ×8, 28 cm⁻¹, 3.2 km/s, 4.7 ps, 9.7%; branch 6 at q = (2/7, 0, 0), ×6, 57 cm⁻¹, 5.4 km/s, 1.9 ps, 8.1%; branch 1 at q = (2/7, 0, 0), ×6, 32 cm⁻¹, 3.1 km/s, 1.7 ps, 2.3%; branch 2 at q = (2/7, 0, 0), ×6, 32 cm⁻¹, 3.1 km/s, 1.7 ps, 2.3%; branch 6 at q = (2/7, 2/7, 0), ×12, 76 cm⁻¹, 4.5 km/s, 0.43 ps, 2.1%; branch 7 at q = (3/7, 1/7, 1/7), ×24, 84 cm⁻¹, 3.5 km/s, 0.36 ps, 1.9%. The modes nearest Γ also stand for the longer waves that the mesh misses, so their shares, and those of the lowest frequencies, depend on the mesh. The four-phonon rates are sampled at random, so the lifetime and share of a mode that is scattered mostly that way can be far off.", "It would be 13% higher without four-phonon scattering, the same with one isotope of each element, and the same by relaxation times. Tunnelling between modes gives 74% of it, or 0.83 W/(m K), which is left out of the shares of the heat above. Our own correction for the longest sound waves, which phono3py's mesh samples poorly, gives 5% of the conductivity. In grains of 100 nm, whose walls scatter every phonon, it is 1.10 W/(m K), or 98% as much. Of the heat in those grains, tunnelling aside, half is carried below 84 cm⁻¹ and nine tenths below 417, and the lowest three branches carry 25%. Tunnelling isn't calculated again for the mean values without four-phonon scattering, with one isotope of each element and in grains, but is held at 0.83 W/(m K).", "By the fitted force constants, the lowest optical mode at Γ is 40 cm⁻¹, with 99% of its kinetic energy on Gd; and the lowest mode of the waves that double the cell, at L, is 41 cm⁻¹, moving the atoms mostly across the wavevector, with 100% of its kinetic energy on Gd.", "At 600 K its phonons are strongly damped. Heat then also shifts their frequencies, which is left out, and can change the value by a third or more.", "A separate calculation of its harmonic spectrum, by frozen waves, found no imaginary mode at its own wavevectors.", "The remaining notes are on the crystal's structure and ground state.", "Learned potentials relaxed some other structures of this formula and put them higher, and DFT didn't calculate them, so one may still be lower."]}, "run_times": {"this_property": ["Drawing of randomly displaced supercells: 2 s on 4 vCPUs (AMD EPYC).", "r²SCAN single point, 14 runs (spin-polarised): from 43 s to 3.3 min (both of those: 88 atoms, 2 k-points) on 4 vCPUs, summing to 20 min.", "r²SCAN single point, 22 runs (spin-polarised): from 12 s (66 atoms, 4 k-points) to 1.7 min (88 atoms, 4 k-points) on 16 vCPUs, summing to 12 min.", "PBEsol single point, 2 runs (22 atoms, spin-polarised): 12 s (3×3×3 k-mesh) and 35 s (5×5×5 k-mesh) on 4 vCPUs (Intel Xeon 6975P-C).", "PBEsol relaxation (22 atoms, 3×3×3 k-mesh, spin-polarised, 6 steps): 39 s on 4 vCPUs (Intel Xeon Platinum 8259CL).", "PBEsol single point with band energies, 2 runs (22 atoms, 5×5×5 k-mesh, spin-polarised): 49 s (bands at 52 k-points) and 68 s (bands at 8 k-points) on 4 vCPUs.", "PBEsol DFPT permittivity and Born charges with their ground state (22 atoms, 4×4×4 k-mesh, 4×4×4 k-mesh for the field's response in a reduced basis, spin-polarised): 73 s on one H100 GPU.", "phono3py and FourPhonon, phonon Boltzmann transport with three-phonon scattering and randomly sampled four-phonon processes, after a fit of force constants to given forces (22 atoms, 343 three-phonon q-points): 78 s on 16 vCPUs (AMD EPYC).", "Together these used 5.1 vCPU-hours and 73 s of an H100."]}}